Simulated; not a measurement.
{"formula": "Ag2InSbS4", "space_group": "Pmn2_1", "property": "Bader charges", "method": {"name": "r²SCAN+rVV10, with Bader's analysis of the density", "program": "our DFT code", "known_error": "In our tests on over 100 crystals, our DFT code's and VASP's mean charges of an element differed by 0.01 e in the median, and by about 0.3 e at most, in perchlorates, where our DFT code's match a calculation with all the electrons."}, "notes": ["A Bader charge is not an oxidation state: in a salt it's usually smaller, and in an alloy it also counts how the atoms share the space.", "Our own script averages the atoms' charges, and gives any maximum of the density on a bond between two like atoms of a non-metal or metalloid to those atoms.", "The values leave out spin–orbit coupling.", "The remaining notes are on the crystal's structure and ground state.", "r²SCAN+rVV10 puts Cu's and Ag's filled d levels too high, so such a compound's gap is typically 0.6 to 1.1 eV too narrow, and can close."], "structure": {"cell": {"a": 9.41, "b": 6.481, "c": 6.256}, "sites": [["Ag", "4b", 0.2433, 0.1893, 0], ["In", "2a", 0, 0.3536, 0.4957], ["Sb", "2a", 0, 0.7341, 0.0232], ["S", "2a", 0, 0.3559, 0.0919], ["S", "2a", 0, 0.7183, 0.625], ["S", "4b", 0.2269, 0.1987, 0.5927]], "relaxed_in": "r²SCAN+rVV10", "starting_structure": "a calculated one from the Alexandria database"}, "values": {"mean_charges_e": {"Ag": 0.44, "In": 1.32, "Sb": 1.27, "S": -0.87}, "mean_basin_volumes_Å3": {"Ag": 21.5, "In": 18.5, "Sb": 23.6, "S": 26.4}}, "ground_state": {"method": "r²SCAN+rVV10", "program": "our DFT code", "energy_above_hull_meV_per_atom": 71, "magnetic_order": "none"}, "run_times": {"this_property": ["Our DFT code, r²SCAN+rVV10 single point with Bader charges (16 atoms, 96 k-points): 54 s on 4 vCPUs (AMD EPYC)."]}}